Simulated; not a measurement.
{"formula": "Na4Cu3FeO8", "space_group": "R-3m", "property": "effective masses", "method": {"name": "r²SCAN+U without spin–orbit coupling or phonons, as the bare bands' conductivity masses, averaged over each edge's carriers at 300 K", "program": "The DFT code and BoltzTraP2 26.3.1"}, "notes": ["A carrier's mass is the harmonic mean over directions.", "The distance to the next band is the least at one k-point, among the states within 0.1 eV of the edge.", "The moments are held in their order, which a real crystal may have lost at 300 K. Another order, even of nearly the same energy, can halve or double a heavy mass.", "Values are capped at 50 mₑ. A heavier mass is only rough, and the interpolation's noise can make it far too light.", "The calculated cell is nearly 8 copies of a smaller one. That folds the bands, so the next band can be the same one, brought from another wavevector.", "These masses can depend strongly on the U, and with the same U two codes differed by a quarter in one of our tests. Real carriers in such a crystal may hop as small polarons, which are left out.", "The remaining notes are on the crystal's structure and ground state.", "r²SCAN+U can choose the wrong magnetic order, or give one to a crystal that really has none."], "caution": "Some of these results are doubtful; see the notes after them.", "structure": {"cell": {"a": 5.971, "c": 15.832}, "sites": [["Na", "3a", 0, 0, 0], ["Na", "9e", 0.5, 0, 0], ["Cu", "9d", 0.5, 0, 0.5], ["Fe", "3b", 0, 0, 0.5], ["O", "6c", 0, 0, 0.2325], ["O", "18h", 0.1678, 0.8322, 0.5677]], "relaxed_in": "r²SCAN+U (U = 2.5 eV on Fe)", "starting_structure": "a calculated one, made by putting other elements into a structure from the Materials Project or the Crystallography Open Database and relaxing it with the learned potential PET-OMat"}, "values": {"electron_mass_mₑ": 1.5, "electron_masses_by_direction_mₑ": {"in the ab plane": 1.0, "along c": "over 50"}, "electron_density_of_states_mass_mₑ": 6.3, "effective_density_of_conduction_states_at_300_K_per_cm3": 4e+20, "distance_to_the_next_conduction_band_of_its_spin_eV": 0.0, "hole_mass_mₑ": 3.4, "hole_masses_by_direction_mₑ": {"in the ab plane": 2.3, "along c": "over 50"}, "hole_density_of_states_mass_mₑ": 6.8, "effective_density_of_valence_states_at_300_K_per_cm3": 4.4e+20, "distance_to_the_next_valence_band_of_its_spin_eV": 0.0}, "ground_state": {"method": "r²SCAN+U", "program": "dft", "energy_above_hull_meV_per_atom": 38, "magnetic_order": "antiferromagnetic"}, "notes_on_the_results": {"notes": ["Electrons: 1.00 mₑ in the ab plane and 65 along c, with a harmonic mean of 1.49. Their density-of-states mass, with all bands and valleys, is 6.33 mₑ. At the edge's own wavevector, the next band of its spin lies 0.01 eV higher. Among the states within 0.1 eV of the edge, that vertical distance falls to zero.", "Holes: 2.26 mₑ in the ab plane and 4700 along c, with a harmonic mean of 3.39. Their density-of-states mass, with all bands and valleys, is 6.79 mₑ. Two bands of one spin meet at the edge, to within 5 meV.", "The gap of these bands, 0.78 eV, is well under HSE06's, 2.02, but HSE06 can overstate the gaps of such compounds, so either may be the nearer.", "The remaining notes are on the crystal's structure and ground state.", "The crystal has moments on Cu, which has no U, and in our tests on such compounds the gap in r²SCAN+U was typically a third of HSE06's."], "on_the_method": {"known_error": "We have no test on magnets or on bands as narrow as its holes', whose masses depend strongly on the functional and the U, and whose real carriers often hop as small polarons."}}, "run_times": {"this_property": ["r²SCAN+U single point with band energies, 5 runs (32 atoms, 200 k-points, spin-polarised): from 87 s (bands at 180 k-points) to 6.2 min (bands at 320 k-points) on 16 vCPUs (Intel Xeon), summing to 16 min.", "BoltzTraP2, band interpolation and Boltzmann transport (32 atoms, 20 bands, 394 irreducible k-points): 9 s on 4 vCPUs (AMD EPYC).", "Together these used 4.1 vCPU-hours."]}}